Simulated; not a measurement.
{"formula": "Ba16Re6O37", "space_group": "C2/m", "property": "relaxed structure and formation energy", "method": {"name": "r²SCAN", "program": "dft", "known_error": "On oxides and halides in our tests, it missed measured formation enthalpies by 0.07 eV per atom and volumes by 1% on average. Its competing phases and elements may have used any of our builds. Put on one zero, their energies agreed within 0.13 meV per atom in nine of ten, but about one magnetic run in fifty ended in another state."}, "notes": ["The values with spin–orbit coupling rest on a further run, with no atom moved. All the others leave it out.", "The hull is built from a list of measured and predicted phases of these elements, in the same method. Most of those were relaxed by a learned potential and then loosely by DFT, which in a few left the potential's cell as it was.", "In our tests the cohesive energies of 22 transition metals missed by 0.4 eV per atom on average, and a compound carries its elements' errors in proportion.", "A label such as Ba1 counts that element's sites, in the structure's order.", "The formation energy is relative to bcc Ba, hcp Re and O₂ molecules.", "Our list of phases has no other structure of this formula, so none was compared.", "The gap in r²SCAN is typically 20 to 30% too narrow, by our tests."], "values": {"formation_energy_eV_per_atom": -2.635, "energy_above_hull_meV_per_atom": 0, "cohesive_energy_eV_per_atom": 5.74, "band_gap_eV": 1.69, "gap_is_direct": true, "least_direct_gap_eV": 1.69, "density_g_per_cm3": 6.81, "volume_Å3_per_atom": 16.15, "magnetic_order": "none", "formation_energy_with_spin_orbit_eV_per_atom": -2.629, "band_gap_with_spin_orbit_eV": 1.66, "least_direct_gap_with_spin_orbit_eV": 1.66, "dimensions_of_bonding": 3, "is_polar": false, "nearest_neighbours_Å": {"Re–O": 1.81, "Ba–O": 2.47}, "neighbours": {"Ba1": "6 O (2 at 2.58, 2 at 2.73 and 2 at 2.94 Å) [BaO₆ octahedron, uneven bonds, angles 86 to 94°; 4 more O at 3.58 Å]", "Ba2": "6 O (4 at 2.47 and 2 at 2.58 Å) [BaO₆ octahedron, angles 80 to 100°]", "Ba3": "11 O at 2.66 to 3.21 Å [1 more O at 3.58 Å]", "Ba4": "9 O at 2.71 to 3.00 Å [3 more O at 3.67 to 3.76 Å]", "Ba5": "12 O at 2.84 to 3.12 Å [BaO₁₂ anticuboctahedron]", "Ba6": "7 O (4 at 2.63, 1 at 2.78 and 2 at 2.80 Å) [1 more O at 3.17 Å]", "Ba7 and Ba8": "10 O at 2.69 to 3.13 Å", "Ba9": "12 O at 2.63 to 3.44 Å [distorted BaO₁₂ cuboctahedron]", "Re1, Re2 and Re3": "6 O at 1.81 to 1.92 Å [ReO₆ octahedron, angles 86 to 96°]", "O1": "6 Ba (2 at 2.76, 2 at 2.80 and 2 at 2.94 Å)", "O2, O3, O4, O6, O7, O8, O10, O11 and O12": "1 Re at 1.81 to 1.92 Å and 4 Ba at 2.58 to 3.21 Å", "O5": "1 Re at 1.86 Å and 5 Ba at 2.73 to 3.17 Å", "O9": "1 Re at 1.91 Å and 5 Ba (1 at 2.47, 3 at 2.83 to 3.07 and 1 at 3.44 Å)", "O13": "1 Re at 1.87 Å and 4 Ba (3 at 2.71 to 2.80 and 1 at 3.21 Å)"}, "shortest_distances_of_other_pairs_Å": {"Ba–Re": 3.48, "Ba–Ba": 3.63}, "lowest_mixture_of_other_formulas": [{"formula": "Ba11Re4O24", "space_group": "I4_1/a", "share_of_atoms": 0.574, "formation_energy_eV_per_atom": -2.668, "structure_is_by_analogy": true}, {"formula": "Ba10Re3O20(O2)", "space_group": "C2/m", "share_of_atoms": 0.265, "formation_energy_eV_per_atom": -2.554, "structure_is_from": "the Materials Project"}, {"formula": "Ba5Re3O16", "space_group": "P6_3cm", "share_of_atoms": 0.161, "formation_energy_eV_per_atom": -2.474, "structure_is_from": "the Materials Project"}], "energy_above_that_mixture_meV_per_atom": -29}, "structure": {"cell": {"a": 20.68, "b": 5.887, "c": 15.692, "beta": 93.76}, "sites": [["Ba", "2a", 0, 0, 0], ["Ba", "2c", 0, 0, 0.5], ["Ba", "4i", 0.0929, 0, 0.2988], ["Ba", "4i", 0.1816, 0, 0.5439], ["Ba", "4i", 0.2321, 0, 0.8984], ["Ba", "4i", 0.2683, 0, 0.298], ["Ba", "4i", 0.3943, 0, 0.103], ["Ba", "4i", 0.4173, 0, 0.8546], ["Ba", "4i", 0.4578, 0, 0.3619], ["Re", "4i", 0.0797, 0, 0.7637], ["Re", "4i", 0.1731, 0, 0.1069], ["Re", "4i", 0.3589, 0, 0.5747], ["O", "2b", 0, 0.5, 0], ["O", "4i", 0.071, 0, 0.6413], ["O", "4i", 0.0845, 0, 0.1286], ["O", "4i", 0.0904, 0, 0.8812], ["O", "4i", 0.2622, 0, 0.0956], ["O", "4i", 0.3409, 0, 0.4534], ["O", "4i", 0.3932, 0, 0.6842], ["O", "8j", 0.0159, 0.2285, 0.7646], ["O", "8j", 0.0789, 0.2705, 0.4456], ["O", "8j", 0.1432, 0.2273, 0.7586], ["O", "8j", 0.1601, 0.2324, 0.028], ["O", "8j", 0.1851, 0.2229, 0.1948], ["O", "8j", 0.2026, 0.2745, 0.4099]], "relaxed_in": "r²SCAN", "before_relaxation": {"source": "a calculated one from the Materials Project", "space_group": "C2/m", "cell": {"a": 21.117, "b": 5.967, "c": 15.835, "beta": 92.5}, "sites": [["Ba", "2a", 0, 0, 0], ["Ba", "2c", 0, 0, 0.5], ["Ba", "4i", 0.0872, 0, 0.2988], ["Ba", "4i", 0.1813, 0, 0.5451], ["Ba", "4i", 0.2361, 0, 0.8993], ["Ba", "4i", 0.2642, 0, 0.2995], ["Ba", "4i", 0.393, 0, 0.103], ["Ba", "4i", 0.4203, 0, 0.8517], ["Ba", "4i", 0.4514, 0, 0.3578], ["Re", "4i", 0.0808, 0, 0.7653], ["Re", "4i", 0.1729, 0, 0.1091], ["Re", "4i", 0.358, 0, 0.5704], ["O", "2b", 0, 0.5, 0], ["O", "4i", 0.0584, 0, 0.6452], ["O", "4i", 0.0841, 0, 0.1258], ["O", "4i", 0.097, 0, 0.8824], ["O", "4i", 0.2629, 0, 0.106], ["O", "4i", 0.3361, 0, 0.4495], ["O", "4i", 0.3975, 0, 0.6775], ["O", "8j", 0.0187, 0.233, 0.7757], ["O", "8j", 0.0834, 0.2679, 0.457], ["O", "8j", 0.1425, 0.2248, 0.7472], ["O", "8j", 0.1649, 0.2318, 0.0285], ["O", "8j", 0.1802, 0.2239, 0.1974], ["O", "8j", 0.2033, 0.2764, 0.4093]]}}, "notes_on_the_results": {"notes": ["DFT reaches this structure both by itself and after a learned potential has taken the relaxation's first steps. No distortion of lower symmetry was looked for, except any that an order of spins or orbitals brings, so the crystal may be unstable against one.", "Through its 6 to 12 O, each Ba shares faces with 0 to 10 Ba and 0 to 4 Re, edges with 0 to 8 Ba and 0 to 1 Re, and corners with 0 to 11 Ba and 0 to 6 Re. Through its 6 O, Re1 shares faces with 5 Ba, an edge with 1 Ba, and corners with 7 Ba. Through its 6 O, Re2 shares faces with 6 Ba, an edge with 1 Ba, and corners with 4 Ba. Through its 6 O, Re3 shares faces with 6 Ba, an edge with 1 Ba, and corners with 6 Ba.", "The relaxed crystal is itself among the listed phases, one from the Materials Project, and the Materials Project or the COD lists a sample in its space group.", "No moments survive from a start with parallel spins.", "The band gap is direct, at the zone-boundary point k = (1, 0, 0). The valence bands are as high at the zone-boundary point k = (0, 0, 0.5), to within 0.01 eV. Here k is in the reciprocal axes of the conventional cell."]}, "run_times": {"relaxation_and_ground_state": ["The learned potential PET-MAD, first guess at the structure, which DFT may not use (59 atoms): 41 s on 4 vCPUs (Intel Xeon).", "r²SCAN single point, 4 runs (59 atoms): from 11 s (10 k-points) to 28 s (15 k-points, spin-polarised) on 16 vCPUs, summing to 87 s.", "r²SCAN relaxation, 2 runs (59 atoms): 25 s (10 k-points, 8 steps) and 29 s (15 k-points, 9 steps) on 16 vCPUs.", "r²SCAN single point with band energies, 2 runs (59 atoms, 15 k-points): 37 s (bands at 33 k-points) and 54 s (bands at 59 k-points) on 16 vCPUs (AMD EPYC).", "r²SCAN+SOC single point with band energies (59 atoms, 10 k-points, bands at 10 k-points): 94 s on 16 vCPUs (AMD EPYC).", "Together these used 90 vCPU-minutes."]}}